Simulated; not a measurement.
{"material": "WNi₄ on AlP(001)", "family": "metallic compounds on III–V and II–VI semiconductors", "design": {"semiconductor": "AlP", "face": "(001)", "contact": "WNi4"}, "name": "WNi₄ on AlP(001)", "semiconductor": "AlP", "semiconductor_face": "(001)", "contact": "WNi4", "contact_structure": "relaxed from COD 1523560", "contact_space_group": "I4/m", "spin": "none, so any magnetic order is left out", "terminating_element": null, "segregated_element": null, "method": "Periodic cells of alternating semiconductor and contact, each with two interfaces and its own orientation of the contact, which takes the strain. The learned potential PET-MAD chose each cell's endings and arrangement. Our DFT code then relaxed all but the semiconductor's middle in r²SCAN (PAW, 480 eV). A barrier joins r²SCAN's Fermi level to the bulk's HSE06 band edges through the electrostatic potential in that middle, with spin–orbit coupling in the valence edge. It and the interface energy are means of the cell's two interfaces. The interface energy is against the bulk semiconductor and the strained contact, whose strain energy is the learned potential's, at the chemical potentials given, which are in the middle of any range that is left free, and against the pure element for any added atoms. That with no reservoir has each cell at the potentials that favour it least, of those that the two crystals allow. A relaxation has settled once its forces are under 0.12 eV/Å and the next step promises under 0.03 eV, or once they are under 0.35 eV/Å and two steps have gained under 0.03 eV.", "check_against_measurements": {"summary": "This method failed its comparison with measurements on such contacts. Against 47 published barriers of cleanly laid contacts on III–V crystals, nearly all pure metals and two on an antimony-covered face, it was 0.30 eV off (root mean square), and 0.19 eV too low on average. The difference between two contacts on one crystal was 0.22 eV off, which is worse than the 0.17 eV of predicting none, though the difference between two semiconductors under one metal did beat that. These compounds, the ordered alloys and interface energies are unchecked. So these values are this method's, and aren't known to be a real contact's.", "properties": {}}, "notes": ["every interface is clean and at 0 K; the search lets the outer 3 to 4 Å of each crystal mix, which for a reactive metal can take up most or all of the contact, as that may be only 11 Å thick", "the search is short and can miss the lowest arrangement, and the barriers have no image lowering or band bending", "the k-mesh is shifted to leave out the zone's centre, so states at a band's very edge aren't sampled; a negative barrier means that the Fermi level lies in the band, and its size is rough", "VASP supplied the band edges' small steps from the k-mesh to the true extrema, and the spin–orbit shift"], "caution": "Some of these results are doubtful; see the notes after them.", "electron_barrier_eV": 0.66, "hole_barrier_eV": 1.59, "hse06_band_gap_eV": 2.26, "interface_energy_J_per_m2": 0.6, "interface_energy_with_no_reservoir_J_per_m2": 1.13, "values_are": "means over the cells", "cells_without_a_result": 0, "barrier_standard_error_eV": 0.08, "barrier_standard_error_is": "from the 0.14 eV by which such a contact's cells usually scatter", "chemical_potentials_against_the_elements_eV": {"Al": -0.75, "P": -0.75, "W": -0.15, "Ni": -0.04}, "cells": [{"contact_face": "(100)", "contact_strains_percent": [3.8, -3.7], "area_angstrom2": 59.9, "formula": "Al32Ni62P36W12", "electron_barrier_eV": 0.74, "hole_barrier_eV": 1.51, "interface_energy_J_per_m2": 0.74, "rough_electron_barriers_at_the_semiconductors_upper_and_lower_faces_from_the_field_in_its_middle_eV": [0.68, 0.81], "depth_of_the_deepest_atom_whose_bonding_differs_from_the_bulks_angstrom": 5.5, "k_mesh": [6, 2, 1], "largest_force_eV_per_angstrom": 0.05, "relaxation_settled": true, "thickest_mixed_layer_angstrom": 2.2, "contact_atoms": 74, "contact_atoms_over_3.6_angstrom_from_the_semiconductors": 40, "structure_from_the_learned_potential": {"lattice_angstrom": [[3.869, 3.869, 0.0], [-7.738, 7.738, 0.0], [-0.682, -2.371, 36.053]], "species": ["Ni", "Ni", "Ni", "W", "W", "W", "Ni", "Ni", "Ni", "Ni", "Ni", "Ni", "Ni", "Ni", "Ni", "P", "Ni", "P", "P", "Ni", "P", "Al", "Al", "Al", "Al", "Ni", "P", "P", "P", "P", "Al", "Al", "Al", "Al", "P", "P", "P", "P", "Al", "Al", "Al", "Al", "P", "P", "P", "P", "Al", "Al", "Al", "Al", "P", "P", "P", "P", "Al", "Al", "Al", "Al", "P", "P", "P", "P", "Al", "Al", "Al", "Al", "P", "P", "P", "P", "Al", "Al", "Al", "Al", "P", "P", "P", "P", "Al", "Al", "Ni", "Al", "Al", "Ni", "P", "P", "P", "Ni", "P", "Ni", "Ni", "Ni", "Ni", "Ni", "Ni", "Ni", "Ni", "Ni", "Ni", "Ni", "W", "W", "W", "Ni", "Ni", "Ni", "Ni", "Ni", "Ni", "Ni", "Ni", "Ni", "Ni", "Ni", "Ni", "W", "W", "W", "Ni", "Ni", "Ni", "Ni", "Ni", "Ni", "Ni", "Ni", "Ni", "Ni", "Ni", "Ni", "W", "W", "W", "Ni", "Ni", "Ni", "Ni", "Ni", "Ni", "Ni", "Ni", "Ni"], "cartesian_positions_angstrom": [[-4.714, 7.0, -13.666], [-2.124, 4.394, -13.615], [0.428, 1.827, -13.564], [0.317, 4.258, -13.062], [-2.238, 6.898, -13.087], [-4.827, 9.459, -13.059], [-2.417, 9.29, -12.56], [0.19, 6.697, -12.49], [2.756, 4.136, -12.413], [-3.83, 5.351, -12.043], [-6.345, 7.872, -11.969], [-1.258, 2.698, -11.458], [-1.51, 5.211, -11.323], [-3.92, 7.768, -11.338], [1.259, 2.444, -11.204], [-5.404, 6.237, -10.78], [-3.95, 10.22, -10.675], [0.399, 4.379, -10.65], [-3.055, 3.826, -10.653], [-1.467, 7.694, -10.724], [-0.149, 0.917, -10.51], [-1.567, 5.747, -9.036], [1.789, 5.693, -9.058], [-5.552, 9.712, -8.989], [-2.617, 9.726, -8.736], [0.034, 7.552, -8.631], [-1.987, 7.723, -7.615], [-1.839, 3.837, -7.599], [-5.825, 7.802, -7.531], [1.931, 3.859, -7.514], [-0.011, 0.03, -6.154], [0.041, 3.853, -6.132], [-3.84, 3.876, -6.154], [-3.906, 7.716, -6.152], [0.0, 1.935, -4.788], [0.0, 5.804, -4.788], [-3.869, 5.804, -4.788], [-3.869, 9.673, -4.788], [-1.935, 9.673, -3.42], [1.935, 1.935, -3.42], [1.935, 5.804, -3.42], [-1.935, 5.804, -3.42], [-5.804, 7.738, -2.052], [1.935, 3.869, -2.052], [-1.935, 3.869, -2.052], [-1.935, 7.738, -2.052], [-3.869, 3.869, -0.684], [-3.869, 7.738, -0.684], [0.0, 0.0, -0.684], [0.0, 3.869, -0.684], [-3.869, 5.804, 0.684], [-3.869, 9.673, 0.684], [0.0, 1.935, 0.684], [0.0, 5.804, 0.684], [1.935, 5.804, 2.052], [-1.935, 5.804, 2.052], [-5.804, 5.804, 2.052], [1.935, 1.935, 2.052], [-1.935, 3.869, 3.42], [-1.935, 7.738, 3.42], [-5.804, 7.738, 3.42], [1.935, 3.869, 3.42], [0.0, 0.0, 4.788], [0.0, 3.869, 4.788], [-3.869, 3.869, 4.788], [-3.869, 7.738, 4.788], [0.025, 1.926, 6.129], [0.001, 5.817, 6.159], [-3.907, 5.823, 6.193], [-3.863, 9.651, 6.194], [1.971, 5.671, 7.455], [-1.946, 5.874, 7.49], [-5.822, 9.608, 7.546], [-5.819, 5.866, 7.611], [-1.865, 3.855, 8.649], [2.039, 3.796, 8.894], [-5.946, 7.766, 9.047], [-2.01, 7.741, 9.037], [0.176, 7.429, 10.044], [0.025, 3.727, 10.052], [-1.928, 5.613, 10.281], [-4.038, 8.302, 10.463], [-4.0, 11.238, 10.684], [-1.557, 8.693, 11.025], [0.894, 5.694, 11.46], [-0.063, 2.083, 11.898], [-2.867, 4.75, 12.108], [-5.497, 9.653, 12.099], [-5.361, 7.026, 12.133], [-3.023, 6.986, 12.21], [-0.605, 4.42, 12.206], [2.228, 4.379, 12.581], [-0.522, 6.975, 12.612], [-3.144, 9.506, 12.648], [-7.049, 8.046, 13.187], [-1.988, 2.868, 13.283], [-4.571, 5.428, 13.382], [0.542, 2.806, 13.858], [-4.632, 7.951, 13.951], [-2.063, 5.388, 14.0], [-4.782, 10.394, 14.448], [0.38, 5.22, 14.483], [-2.24, 7.801, 14.529], [-1.022, 1.226, 14.989], [-6.222, 6.401, 15.013], [-3.632, 3.788, 15.035], [-6.343, 8.837, 15.592], [-1.176, 3.656, 15.602], [-3.781, 6.238, 15.642], [-3.907, 8.707, 16.182], [1.258, 3.53, 16.133], [-1.307, 6.108, 16.191], [-4.052, 11.133, 16.719], [1.124, 5.952, 16.722], [-1.473, 8.548, 16.748], [-0.296, 1.968, 17.31], [-2.879, 4.539, 17.312], [-5.478, 7.14, 17.311], [-5.592, 9.591, 17.882], [-0.421, 4.416, 17.88], [-3.013, 7.006, 17.88], [2.004, 4.273, 18.432], [-0.568, 6.853, 18.447], [-3.162, 9.448, 18.447], [-7.161, 8.019, 19.027], [-1.989, 2.848, 19.02], [-4.576, 5.441, 19.011], [0.438, 2.704, 19.598], [-2.14, 5.283, 19.567], [-4.732, 7.875, 19.574], [0.32, 5.151, 20.148], [-2.268, 7.752, 20.131], [-4.856, 10.328, 20.161], [-1.114, 1.15, 20.727], [-3.672, 3.747, 20.722], [-6.272, 6.346, 20.735], [-1.238, 3.595, 21.304], [-3.836, 6.19, 21.262], [-6.408, 8.767, 21.327], [1.2, 3.456, 21.918], [-1.376, 6.044, 21.798], [-3.971, 8.636, 21.827]]}, "structure_relaxed_in_r2scan": {"lattice_angstrom": [[3.869, 3.869, 0.0], [-7.738, 7.738, 0.0], [-0.698, -2.387, 36.068]], "species": ["Ni", "Ni", "Ni", "W", "W", "W", "Ni", "Ni", "Ni", "Ni", "Ni", "Ni", "Ni", "Ni", "Ni", "P", "Ni", "P", "P", "Ni", "P", "Al", "Al", "Al", "Al", "Ni", "P", "P", "P", "P", "Al", "Al", "Al", "Al", "P", "P", "P", "P", "Al", "Al", "Al", "Al", "P", "P", "P", "P", "Al", "Al", "Al", "Al", "P", "P", "P", "P", "Al", "Al", "Al", "Al", "P", "P", "P", "P", "Al", "Al", "Al", "Al", "P", "P", "P", "P", "Al", "Al", "Al", "Al", "P", "P", "P", "P", "Al", "Al", "Ni", "Al", "Al", "Ni", "P", "P", "P", "Ni", "P", "Ni", "Ni", "Ni", "Ni", "Ni", "Ni", "Ni", "Ni", "Ni", "Ni", "Ni", "W", "W", "W", "Ni", "Ni", "Ni", "Ni", "Ni", "Ni", "Ni", "Ni", "Ni", "Ni", "Ni", "Ni", "W", "W", "W", "Ni", "Ni", "Ni", "Ni", "Ni", "Ni", "Ni", "Ni", "Ni", "Ni", "Ni", "Ni", "W", "W", "W", "Ni", "Ni", "Ni", "Ni", "Ni", "Ni", "Ni", "Ni", "Ni"], "cartesian_positions_angstrom": [[-4.71, 7.005, -13.658], [-2.133, 4.382, -13.632], [0.42, 1.821, -13.578], [0.308, 4.241, -13.1], [-2.234, 6.893, -13.099], [-4.814, 9.477, -13.056], [-2.424, 9.28, -12.57], [0.194, 6.684, -12.5], [2.749, 4.145, -12.423], [-3.826, 5.354, -12.036], [-6.346, 7.87, -11.991], [-1.226, 2.711, -11.453], [-1.506, 5.2, -11.32], [-3.924, 7.775, -11.336], [1.261, 2.458, -11.198], [-5.41, 6.235, -10.791], [-3.958, 10.231, -10.671], [0.43, 4.417, -10.678], [-3.05, 3.806, -10.681], [-1.466, 7.679, -10.753], [-0.13, 0.921, -10.532], [-1.64, 5.762, -9.056], [1.842, 5.705, -9.054], [-5.525, 9.703, -8.973], [-2.587, 9.72, -8.74], [0.009, 7.548, -8.634], [-1.986, 7.708, -7.594], [-1.849, 3.842, -7.601], [-5.822, 7.791, -7.524], [1.92, 3.863, -7.516], [-0.013, 0.03, -6.16], [0.026, 3.857, -6.135], [-3.853, 3.874, -6.154], [-3.905, 7.715, -6.148], [0.0, 1.935, -4.788], [0.0, 5.804, -4.788], [-3.869, 5.804, -4.788], [-3.869, 9.673, -4.788], [-1.935, 9.673, -3.42], [1.935, 1.935, -3.42], [1.935, 5.804, -3.42], [-1.935, 5.804, -3.42], [-5.804, 7.738, -2.052], [1.935, 3.869, -2.052], [-1.935, 3.869, -2.052], [-1.935, 7.738, -2.052], [-3.869, 3.869, -0.684], [-3.869, 7.738, -0.684], [0.0, 0.0, -0.684], [0.0, 3.869, -0.684], [-3.869, 5.804, 0.684], [-3.869, 9.673, 0.684], [0.0, 1.935, 0.684], [0.0, 5.804, 0.684], [1.935, 5.804, 2.052], [-1.935, 5.804, 2.052], [-5.804, 5.804, 2.052], [1.935, 1.935, 2.052], [-1.935, 3.869, 3.42], [-1.935, 7.738, 3.42], [-5.804, 7.738, 3.42], [1.935, 3.869, 3.42], [0.0, 0.0, 4.788], [0.0, 3.869, 4.788], [-3.869, 3.869, 4.788], [-3.869, 7.738, 4.788], [0.023, 1.928, 6.116], [-0.0, 5.816, 6.148], [-3.904, 5.822, 6.19], [-3.863, 9.653, 6.184], [1.967, 5.691, 7.448], [-1.941, 5.89, 7.494], [-5.829, 9.602, 7.538], [-5.818, 5.87, 7.614], [-1.84, 3.865, 8.649], [2.047, 3.801, 8.873], [-5.947, 7.772, 9.045], [-2.01, 7.757, 9.05], [0.196, 7.438, 10.042], [0.049, 3.698, 10.05], [-1.951, 5.626, 10.274], [-4.041, 8.276, 10.469], [-4.021, 11.239, 10.694], [-1.544, 8.656, 11.053], [0.89, 5.684, 11.42], [-0.093, 2.103, 11.929], [-2.889, 4.766, 12.112], [-5.51, 9.658, 12.075], [-5.361, 7.028, 12.119], [-2.99, 6.999, 12.221], [-0.615, 4.421, 12.179], [2.248, 4.382, 12.582], [-0.489, 6.973, 12.65], [-3.156, 9.519, 12.64], [-7.041, 8.068, 13.218], [-1.973, 2.864, 13.276], [-4.558, 5.447, 13.399], [0.566, 2.818, 13.867], [-4.622, 7.967, 13.944], [-2.047, 5.386, 14.002], [-4.78, 10.394, 14.433], [0.382, 5.223, 14.479], [-2.234, 7.799, 14.513], [-1.013, 1.234, 14.987], [-6.214, 6.41, 15.002], [-3.62, 3.794, 15.038], [-6.332, 8.848, 15.605], [-1.166, 3.654, 15.606], [-3.773, 6.244, 15.64], [-3.894, 8.719, 16.171], [1.273, 3.541, 16.136], [-1.299, 6.116, 16.181], [-4.043, 11.139, 16.714], [1.133, 5.958, 16.725], [-1.47, 8.56, 16.743], [-0.295, 1.967, 17.308], [-2.88, 4.544, 17.311], [-5.469, 7.142, 17.306], [-5.592, 9.585, 17.882], [-0.427, 4.412, 17.875], [-3.013, 7.003, 17.879], [2.004, 4.268, 18.439], [-0.573, 6.851, 18.452], [-3.159, 9.448, 18.458], [-7.163, 8.017, 19.02], [-1.992, 2.843, 19.011], [-4.584, 5.432, 19.004], [0.436, 2.699, 19.604], [-2.147, 5.282, 19.569], [-4.731, 7.869, 19.572], [0.305, 5.142, 20.139], [-2.274, 7.744, 20.139], [-4.86, 10.312, 20.154], [-1.135, 1.13, 20.73], [-3.69, 3.726, 20.726], [-6.286, 6.331, 20.748], [-1.258, 3.583, 21.315], [-3.851, 6.172, 21.278], [-6.417, 8.742, 21.339], [1.182, 3.433, 21.929], [-1.391, 6.029, 21.803], [-3.983, 8.622, 21.823]]}}, {"contact_face": "(001)", "contact_strains_percent": [-3.7, -3.7], "area_angstrom2": 59.9, "formula": "Al36Ni55P41W11", "electron_barrier_eV": 0.66, "hole_barrier_eV": 1.59, "interface_energy_J_per_m2": 0.79, "rough_electron_barriers_at_the_semiconductors_upper_and_lower_faces_from_the_field_in_its_middle_eV": [0.61, 0.72], "depth_of_the_deepest_atom_whose_bonding_differs_from_the_bulks_angstrom": 4.1, "k_mesh": [4, 4, 1], "largest_force_eV_per_angstrom": 0.102, "relaxation_settled": true, "thickest_mixed_layer_angstrom": 2.6, "contact_atoms": 66, "contact_atoms_over_3.6_angstrom_from_the_semiconductors": 26, "structure_from_the_learned_potential": {"lattice_angstrom": [[7.738, 0.0, 0.0], [0.0, 7.738, 0.0], [0.371, 0.754, 37.376]], "species": ["Ni", "Ni", "Ni", "Ni", "W", "Ni", "Ni", "Ni", "W", "Ni", "P", "P", "P", "P", "Ni", "P", "Ni", "Ni", "Ni", "Ni", "Ni", "Al", "Al", "Al", "Al", "P", "P", "P", "P", "Al", "Al", "Al", "Al", "P", "P", "P", "P", "Al", "Al", "Al", "Al", "P", "P", "P", "P", "Al", "Al", "Al", "Al", "P", "P", "P", "P", "Al", "Al", "Al", "Al", "P", "P", "P", "P", "Al", "Al", "Al", "Al", "P", "P", "P", "P", "Al", "Al", "Al", "Al", "P", "P", "P", "P", "Al", "Al", "Al", "Al", "P", "P", "P", "P", "Al", "Ni", "Al", "Ni", "Al", "Al", "Ni", "Ni", "Ni", "P", "Ni", "Ni", "Ni", "Ni", "P", "P", "W", "P", "Ni", "W", "Ni", "Ni", "Ni", "Ni", "W", "Ni", "Ni", "Ni", "W", "W", "Ni", "Ni", "Ni", "Ni", "Ni", "Ni", "Ni", "Ni", "W", "W", "Ni", "Ni", "Ni", "Ni", "Ni", "Ni", "Ni", "Ni", "W", "W", "Ni", "Ni", "Ni", "Ni", "Ni", "Ni", "Ni", "Ni"], "cartesian_positions_angstrom": [[2.826, 2.853, -15.658], [5.091, 3.689, -15.553], [1.34, 7.577, -15.544], [6.709, 6.872, -15.513], [0.515, 2.251, -15.552], [3.645, 0.582, -15.511], [5.945, 1.43, -15.462], [1.984, 5.161, -15.429], [4.314, 5.986, -15.384], [7.359, 4.502, -15.353], [4.356, 1.988, -13.952], [7.7, 0.572, -13.93], [6.116, 5.583, -13.766], [2.627, 6.9, -13.754], [3.337, 3.936, -13.678], [1.156, 3.759, -13.662], [2.224, 1.43, -13.623], [0.548, 6.143, -13.606], [5.601, 0.11, -13.418], [5.772, 3.536, -13.257], [4.256, 5.92, -12.626], [3.924, 0.351, -11.777], [7.454, 3.792, -11.665], [7.17, 0.011, -11.606], [4.293, 3.79, -11.469], [7.733, 5.789, -10.374], [3.911, 5.902, -10.345], [7.732, 1.891, -10.258], [3.853, 1.96, -10.104], [1.942, 5.815, -9.0], [5.82, 5.823, -8.924], [1.876, 1.919, -8.836], [5.841, 1.927, -8.817], [1.913, 3.903, -7.56], [1.938, 7.698, -7.536], [5.8, 3.898, -7.525], [5.826, 7.718, -7.498], [3.854, 3.876, -6.164], [3.874, -0.007, -6.152], [-0.005, 3.882, -6.153], [0.017, -0.011, -6.14], [3.869, 5.804, -4.788], [3.869, 1.935, -4.788], [0.0, 5.804, -4.788], [0.0, 1.935, -4.788], [5.804, 1.935, -3.42], [5.804, 5.804, -3.42], [1.935, 1.935, -3.42], [1.935, 5.804, -3.42], [5.804, 3.869, -2.052], [5.804, 0.0, -2.052], [1.935, 3.869, -2.052], [1.935, 0.0, -2.052], [0.0, 0.0, -0.684], [0.0, 3.869, -0.684], [3.869, 0.0, -0.684], [3.869, 3.869, -0.684], [0.0, 1.935, 0.684], [0.0, 5.804, 0.684], [3.869, 1.935, 0.684], [3.869, 5.804, 0.684], [1.935, 5.804, 2.052], [1.935, 1.935, 2.052], [5.804, 5.804, 2.052], [5.804, 1.935, 2.052], [1.935, 0.0, 3.42], [1.935, 3.869, 3.42], [5.804, 0.0, 3.42], [5.804, 3.869, 3.42], [3.869, 3.869, 4.788], [3.869, 0.0, 4.788], [7.738, 3.869, 4.788], [7.738, 0.0, 4.788], [3.852, 5.799, 6.165], [3.898, 1.941, 6.171], [7.709, 5.801, 6.161], [7.744, 1.937, 6.162], [1.949, 1.947, 7.491], [1.908, 5.765, 7.503], [5.776, 5.788, 7.526], [5.824, 1.981, 7.55], [1.958, 7.73, 8.826], [1.924, 3.835, 8.898], [5.894, 0.026, 8.918], [5.869, 3.877, 8.982], [3.894, 7.418, 10.16], [2.003, 5.817, 10.247], [3.843, 4.131, 10.265], [5.141, 1.901, 10.33], [0.115, 7.52, 10.273], [0.095, 4.236, 10.358], [5.888, 7.34, 11.817], [3.854, 5.85, 12.013], [0.149, 5.962, 12.026], [6.092, 1.636, 12.297], [3.761, 0.652, 12.3], [0.398, 0.894, 12.451], [1.919, 4.329, 12.503], [7.22, 3.507, 12.554], [2.018, 6.849, 12.593], [5.916, 5.303, 12.664], [4.453, 3.259, 12.678], [2.236, 2.164, 12.682], [6.291, 2.13, 14.453], [4.71, 6.843, 14.432], [0.077, 5.181, 14.437], [1.758, 0.5, 14.437], [7.059, 7.535, 14.406], [2.44, 5.916, 14.488], [0.891, 2.89, 14.583], [3.961, 1.437, 14.581], [3.173, 3.708, 14.66], [5.51, 4.477, 14.642], [0.864, 6.775, 16.322], [4.742, 2.898, 16.424], [7.056, 3.702, 16.363], [3.202, 7.558, 16.333], [0.058, 1.34, 16.301], [3.961, 5.265, 16.358], [2.393, 2.094, 16.386], [6.29, 6.028, 16.315], [1.635, 4.465, 16.376], [5.531, 0.58, 16.3], [0.854, 2.905, 18.191], [4.752, 6.779, 18.195], [7.056, 7.564, 18.188], [3.186, 3.703, 18.19], [0.074, 5.246, 18.186], [3.942, 1.334, 18.196], [2.42, 6.007, 18.181], [6.298, 2.097, 18.19], [1.638, 0.578, 18.188], [5.536, 4.473, 18.2], [0.856, 6.774, 20.01], [4.758, 2.892, 19.963], [7.059, 3.734, 20.055], [3.189, 7.537, 20.041], [0.072, 1.375, 20.027], [3.944, 5.245, 20.05], [2.407, 2.103, 20.003], [6.274, 6.005, 20.067], [1.655, 4.482, 19.983], [5.52, 0.567, 20.07]]}, "structure_relaxed_in_r2scan": {"lattice_angstrom": [[7.738, 0.0, 0.0], [0.0, 7.738, 0.0], [0.318, 0.75, 37.402]], "species": ["Ni", "Ni", "Ni", "Ni", "W", "Ni", "Ni", "Ni", "W", "Ni", "P", "P", "P", "P", "Ni", "P", "Ni", "Ni", "Ni", "Ni", "Ni", "Al", "Al", "Al", "Al", "P", "P", "P", "P", "Al", "Al", "Al", "Al", "P", "P", "P", "P", "Al", "Al", "Al", "Al", "P", "P", "P", "P", "Al", "Al", "Al", "Al", "P", "P", "P", "P", "Al", "Al", "Al", "Al", "P", "P", "P", "P", "Al", "Al", "Al", "Al", "P", "P", "P", "P", "Al", "Al", "Al", "Al", "P", "P", "P", "P", "Al", "Al", "Al", "Al", "P", "P", "P", "P", "Al", "Ni", "Al", "Ni", "Al", "Al", "Ni", "Ni", "Ni", "P", "Ni", "Ni", "Ni", "Ni", "P", "P", "W", "P", "Ni", "W", "Ni", "Ni", "Ni", "Ni", "W", "Ni", "Ni", "Ni", "W", "W", "Ni", "Ni", "Ni", "Ni", "Ni", "Ni", "Ni", "Ni", "W", "W", "Ni", "Ni", "Ni", "Ni", "Ni", "Ni", "Ni", "Ni", "W", "W", "Ni", "Ni", "Ni", "Ni", "Ni", "Ni", "Ni", "Ni"], "cartesian_positions_angstrom": [[2.875, 2.864, -15.651], [5.143, 3.689, -15.533], [1.377, 7.596, -15.561], [6.749, 6.881, -15.548], [0.573, 2.265, -15.543], [3.695, 0.581, -15.515], [6.005, 1.427, -15.468], [2.019, 5.166, -15.447], [4.368, 5.986, -15.429], [7.401, 4.519, -15.414], [4.399, 2.042, -14.021], [7.693, 0.555, -13.962], [6.186, 5.571, -13.812], [2.69, 6.897, -13.813], [3.288, 3.925, -13.648], [1.125, 3.792, -13.647], [2.274, 1.39, -13.626], [0.611, 6.137, -13.621], [5.564, 0.092, -13.466], [5.686, 3.602, -13.189], [4.295, 5.886, -12.665], [3.929, 0.313, -11.78], [7.414, 3.812, -11.657], [7.154, 0.003, -11.653], [4.223, 3.795, -11.426], [7.705, 5.802, -10.364], [3.884, 5.911, -10.34], [7.714, 1.882, -10.288], [3.832, 1.931, -10.105], [1.911, 5.821, -9.002], [5.807, 5.825, -8.925], [1.854, 1.908, -8.85], [5.833, 1.92, -8.836], [1.906, 3.9, -7.567], [1.926, 7.697, -7.53], [5.794, 3.893, -7.53], [5.816, 7.72, -7.499], [3.847, 3.873, -6.174], [3.864, -0.005, -6.159], [-0.006, 3.881, -6.163], [0.01, -0.011, -6.146], [3.869, 5.804, -4.788], [3.869, 1.935, -4.788], [0.0, 5.804, -4.788], [0.0, 1.935, -4.788], [5.804, 1.935, -3.42], [5.804, 5.804, -3.42], [1.935, 1.935, -3.42], [1.935, 5.804, -3.42], [5.804, 3.869, -2.052], [5.804, 0.0, -2.052], [1.935, 3.869, -2.052], [1.935, 0.0, -2.052], [0.0, 0.0, -0.684], [0.0, 3.869, -0.684], [3.869, 0.0, -0.684], [3.869, 3.869, -0.684], [0.0, 1.935, 0.684], [0.0, 5.804, 0.684], [3.869, 1.935, 0.684], [3.869, 5.804, 0.684], [1.935, 5.804, 2.052], [1.935, 1.935, 2.052], [5.804, 5.804, 2.052], [5.804, 1.935, 2.052], [1.935, 0.0, 3.42], [1.935, 3.869, 3.42], [5.804, 0.0, 3.42], [5.804, 3.869, 3.42], [3.869, 3.869, 4.788], [3.869, 0.0, 4.788], [7.738, 3.869, 4.788], [7.738, 0.0, 4.788], [3.861, 5.8, 6.167], [3.909, 1.939, 6.166], [7.708, 5.801, 6.156], [7.752, 1.935, 6.153], [1.96, 1.932, 7.49], [1.906, 5.761, 7.509], [5.783, 5.787, 7.547], [5.84, 1.985, 7.552], [1.957, 7.737, 8.841], [1.908, 3.81, 8.883], [5.9, 0.03, 8.919], [5.881, 3.883, 8.989], [3.897, 7.389, 10.143], [1.996, 5.77, 10.199], [3.823, 4.105, 10.251], [5.192, 1.903, 10.341], [0.122, 7.511, 10.28], [0.099, 4.221, 10.385], [5.891, 7.321, 11.762], [3.836, 5.852, 11.999], [0.177, 5.975, 12.055], [5.999, 1.567, 12.433], [3.752, 0.662, 12.259], [0.4, 0.958, 12.438], [1.901, 4.303, 12.471], [7.179, 3.474, 12.553], [2.028, 6.915, 12.623], [5.928, 5.312, 12.645], [4.464, 3.314, 12.678], [2.284, 2.176, 12.767], [6.303, 2.127, 14.511], [4.718, 6.835, 14.409], [0.078, 5.191, 14.432], [1.706, 0.525, 14.464], [7.048, 7.529, 14.364], [2.442, 5.933, 14.485], [0.863, 2.919, 14.582], [3.947, 1.429, 14.559], [3.158, 3.709, 14.655], [5.524, 4.49, 14.636], [0.862, 6.78, 16.319], [4.735, 2.899, 16.424], [7.051, 3.703, 16.384], [3.202, 7.553, 16.322], [0.059, 1.34, 16.306], [3.981, 5.268, 16.355], [2.384, 2.105, 16.389], [6.298, 6.033, 16.322], [1.633, 4.47, 16.375], [5.519, 0.567, 16.298], [0.855, 2.907, 18.194], [4.741, 6.776, 18.194], [7.052, 7.56, 18.199], [3.191, 3.707, 18.199], [0.07, 5.252, 18.194], [3.942, 1.336, 18.202], [2.41, 6.009, 18.172], [6.291, 2.1, 18.205], [1.632, 0.57, 18.186], [5.531, 4.469, 18.215], [0.858, 6.773, 20.016], [4.758, 2.895, 19.98], [7.066, 3.726, 20.076], [3.179, 7.537, 20.044], [0.07, 1.377, 20.032], [3.943, 5.248, 20.061], [2.4, 2.112, 20.017], [6.269, 6.007, 20.076], [1.656, 4.477, 20.004], [5.496, 0.564, 20.074]]}}, {"contact_face": "(110)", "contact_strains_percent": [-3.7, -5.7], "area_angstrom2": 89.8, "formula": "Al48Ni114P55W21", "electron_barrier_eV": 0.59, "hole_barrier_eV": 1.67, "interface_energy_J_per_m2": 0.27, "rough_electron_barriers_at_the_semiconductors_upper_and_lower_faces_from_the_field_in_its_middle_eV": [0.65, 0.52], "k_mesh": [4, 2, 1], "largest_force_eV_per_angstrom": 0.056, "relaxation_settled": true, "thickest_mixed_layer_angstrom": 1.3, "contact_atoms": 135, "contact_atoms_over_3.6_angstrom_from_the_semiconductors": 79, "structure_from_the_learned_potential": {"lattice_angstrom": [[-7.738, 0.0, 0.0], [-3.869, -11.608, 0.0], [2.131, 5.556, 38.899]], "species": ["Ni", "Ni", "Ni", "Ni", "Ni", "Ni", "Ni", "Ni", "Ni", "Ni", "Ni", "Ni", "Ni", "Ni", "Ni", "Ni", "Ni", "Ni", "Ni", "Ni", "Ni", "Ni", "Ni", "Ni", "Ni", "Ni", "Ni", "Ni", "P", "P", "P", "P", "P", "P", "P", "Al", "Al", "Al", "Al", "Al", "Al", "P", "P", "P", "P", "P", "P", "Al", "Al", "Al", "Al", "Al", "Al", "P", "P", "P", "P", "P", "P", "Al", "Al", "Al", "Al", "Al", "Al", "P", "P", "P", "P", "P", "P", "Al", "Al", "Al", "Al", "Al", "Al", "P", "P", "P", "P", "P", "P", "Al", "Al", "Al", "Al", "Al", "Al", "P", "P", "P", "P", "P", "P", "Al", "Al", "Al", "Al", "Al", "Al", "P", "P", "P", "P", "P", "P", "Al", "Al", "Al", "Al", "Al", "Al", "P", "P", "P", "P", "P", "P", "Al", "Al", "Al", "Al", "Al", "Al", "Ni", "Ni", "Ni", "Ni", "P", "P", "P", "P", "P", "P", "Ni", "Ni", "Ni", "Ni", "Ni", "Ni", "Ni", "Ni", "Ni", "Ni", "Ni", "Ni", "Ni", "Ni", "Ni", "Ni", "Ni", "Ni", "Ni", "Ni", "Ni", "Ni", "Ni", "Ni", "Ni", "Ni", "W", "W", "W", "W", "W", "W", "W", "Ni", "Ni", "Ni", "Ni", "Ni", "Ni", "Ni", "Ni", "Ni", "Ni", "Ni", "Ni", "Ni", "Ni", "Ni", "Ni", "Ni", "Ni", "Ni", "Ni", "Ni", "Ni", "Ni", "Ni", "Ni", "Ni", "Ni", "Ni", "W", "W", "W", "W", "W", "W", "W", "Ni", "Ni", "Ni", "Ni", "Ni", "Ni", "Ni", "Ni", "Ni", "Ni", "Ni", "Ni", "Ni", "Ni", "Ni", "Ni", "Ni", "Ni", "Ni", "Ni", "Ni", "Ni", "Ni", "Ni", "Ni", "Ni", "Ni", "Ni", "W", "W", "W", "W", "W", "W", "W"], "cartesian_positions_angstrom": [[-9.87, -11.44, -13.677], [-9.868, -8.132, -13.668], [-5.998, -3.152, -13.661], [-2.129, -4.807, -13.656], [-6.003, -6.476, -13.643], [-2.139, -1.489, -13.637], [-6.013, -9.787, -13.628], [-4.476, -8.136, -12.839], [-4.484, -11.438, -12.844], [-8.337, -3.146, -12.835], [-4.466, -4.812, -12.835], [-8.336, -6.476, -12.827], [-4.469, -1.48, -12.82], [-8.339, -9.791, -12.808], [-2.889, -6.479, -11.99], [-6.751, -1.48, -11.992], [-10.61, -9.792, -11.982], [-6.772, -4.802, -11.968], [-2.913, -3.162, -11.949], [-6.798, -8.118, -11.912], [-6.809, -11.449, -11.891], [-5.203, -6.448, -11.041], [-1.337, -1.513, -11.032], [-9.082, -4.822, -11.043], [-5.205, -9.777, -11.014], [-5.223, -3.147, -11.03], [-9.116, -8.12, -10.95], [-9.137, -11.444, -10.87], [-3.739, -11.439, -10.754], [-3.717, -8.14, -10.737], [-7.559, -3.117, -10.694], [-3.68, -4.85, -10.666], [-7.545, -6.424, -10.634], [-7.536, -9.774, -10.621], [-3.676, -1.529, -10.623], [-9.592, -9.654, -9.118], [-5.716, -1.994, -9.032], [-9.611, -5.733, -8.964], [-5.782, -5.859, -8.883], [-1.939, -1.904, -8.846], [-5.837, -9.684, -8.806], [-5.824, -0.001, -7.645], [-9.681, -7.731, -7.611], [-5.793, -3.887, -7.54], [-1.921, -3.851, -7.496], [-5.803, -7.752, -7.463], [-1.944, 0.001, -7.457], [-7.771, -7.735, -6.151], [-7.715, -3.864, -6.141], [-3.838, -7.741, -6.149], [-3.867, -3.874, -6.142], [-3.917, -0.001, -6.157], [0.028, 0.001, -6.155], [-7.738, -5.804, -4.788], [-7.738, -1.935, -4.788], [-3.869, -5.804, -4.788], [-3.869, -1.935, -4.788], [-7.738, -9.673, -4.788], [-3.869, -9.673, -4.788], [-5.804, -9.673, -3.42], [-5.804, -5.804, -3.42], [-9.673, -9.673, -3.42], [-1.935, -5.804, -3.42], [-1.935, -1.935, -3.42], [-5.804, -1.935, -3.42], [-5.804, -7.738, -2.052], [-5.804, -3.869, -2.052], [-9.673, -7.738, -2.052], [-1.935, -3.869, -2.052], [-1.935, 0.0, -2.052], [-5.804, 0.0, -2.052], [-3.869, -11.608, -0.684], [-3.869, -7.738, -0.684], [-7.738, -11.608, -0.684], [-7.738, -7.738, -0.684], [-7.738, -3.869, -0.684], [-3.869, -3.869, -0.684], [-3.869, -9.673, 0.684], [-3.869, -5.804, 0.684], [-7.738, -9.673, 0.684], [-7.738, -5.804, 0.684], [-7.738, -1.935, 0.684], [-3.869, -1.935, 0.684], [-5.804, -1.935, 2.052], [-9.673, -9.673, 2.052], [-1.935, -1.935, 2.052], [-5.804, -9.673, 2.052], [-5.804, -5.804, 2.052], [-1.935, -5.804, 2.052], [-9.673, -11.608, 3.42], [-9.673, -7.738, 3.42], [-5.804, -11.608, 3.42], [-5.804, -7.738, 3.42], [-5.804, -3.869, 3.42], [-1.935, -3.869, 3.42], [-3.869, -3.869, 4.788], [-7.738, -11.608, 4.788], [-7.738, -3.869, 4.788], [-3.869, -11.608, 4.788], [-3.869, -7.738, 4.788], [-7.738, -7.738, 4.788], [-3.9, -1.929, 6.16], [-7.688, -9.662, 6.184], [-7.77, -1.942, 6.139], [-3.892, -9.666, 6.194], [-3.878, -5.813, 6.171], [-7.696, -5.814, 6.161], [-9.649, -9.638, 7.483], [-9.646, -5.811, 7.471], [-1.955, -1.935, 7.498], [-5.855, -1.937, 7.492], [-5.79, -5.83, 7.583], [-5.793, -9.622, 7.649], [-9.778, -11.575, 8.825], [-1.979, -3.896, 8.838], [-1.967, -0.037, 8.902], [-5.803, -3.845, 8.891], [-9.562, -7.713, 8.872], [-5.631, -7.704, 9.096], [-7.964, -11.868, 10.23], [-7.794, -3.862, 10.176], [-7.673, -7.744, 10.276], [-3.841, -4.022, 10.32], [-3.819, -11.177, 10.353], [-3.499, -7.619, 10.519], [-1.996, -0.853, 10.985], [-5.554, -7.586, 11.572], [-3.724, -9.397, 12.108], [-3.763, -5.787, 12.117], [-9.263, -5.867, 12.138], [-1.41, -2.574, 12.182], [-9.194, -9.235, 12.133], [-5.434, -0.916, 12.243], [-5.415, -4.286, 12.253], [-5.44, -10.759, 12.287], [-3.799, -2.51, 12.208], [-7.705, -10.886, 12.382], [-7.651, -0.849, 12.436], [-7.685, -4.262, 12.403], [-7.821, -7.516, 12.508], [-10.137, -7.571, 13.303], [-6.202, -9.121, 13.373], [-6.144, -5.968, 13.36], [-2.302, -4.193, 13.381], [-6.134, -2.59, 13.428], [-9.993, -10.837, 13.467], [-2.254, -0.916, 13.48], [-4.608, -7.566, 14.11], [-8.481, -5.891, 14.242], [-8.426, -2.583, 14.284], [-8.466, -9.174, 14.266], [-4.549, -4.247, 14.253], [-4.558, -10.797, 14.279], [-4.558, -0.928, 14.286], [-6.908, -4.268, 15.07], [-6.918, -10.829, 15.086], [-6.918, -0.905, 15.095], [-3.061, -5.928, 15.054], [-6.935, -7.53, 15.069], [-3.053, -9.15, 15.106], [-3.041, -2.581, 15.12], [-5.368, -2.584, 15.963], [-1.496, -0.896, 15.965], [-9.237, -10.846, 15.965], [-5.354, -5.923, 15.916], [-1.501, -4.251, 15.954], [-5.366, -9.155, 15.935], [-9.24, -7.532, 15.968], [-3.809, -0.903, 16.797], [-3.811, -10.838, 16.796], [-7.677, -9.188, 16.804], [-3.809, -4.255, 16.79], [-7.68, -2.585, 16.787], [-3.802, -7.535, 16.832], [-7.67, -5.891, 16.805], [-6.156, -0.91, 17.648], [-6.15, -10.845, 17.65], [-10.016, -9.197, 17.67], [-6.146, -4.242, 17.647], [-2.283, -2.577, 17.648], [-6.151, -7.538, 17.668], [-2.276, -5.884, 17.674], [-4.608, -2.574, 18.443], [-0.74, -0.91, 18.445], [-8.476, -10.859, 18.454], [-4.608, -5.886, 18.458], [-8.474, -4.229, 18.452], [-4.608, -9.197, 18.457], [-8.475, -7.542, 18.462], [-6.949, -2.571, 19.295], [-3.08, -0.912, 19.295], [-10.82, -10.861, 19.304], [-6.949, -5.884, 19.313], [-3.081, -4.227, 19.307], [-6.95, -9.202, 19.31], [-3.079, -7.543, 19.32], [-5.394, -4.224, 20.164], [-1.524, -2.567, 20.158], [-5.394, -0.913, 20.16], [-5.394, -7.544, 20.172], [-9.262, -5.882, 20.172], [-5.395, -10.862, 20.162], [-9.263, -9.205, 20.172], [-3.837, -2.567, 21.023], [-7.706, -0.913, 21.022], [-7.707, -10.866, 21.026], [-3.839, -5.883, 21.03], [-7.706, -4.223, 21.025], [-3.839, -9.207, 21.029], [-7.708, -7.545, 21.029], [-6.179, -2.568, 21.879], [-2.312, -0.912, 21.877], [-10.05, -10.866, 21.88], [-6.181, -5.884, 21.881], [-2.314, -4.224, 21.878], [-6.181, -9.205, 21.881], [-10.052, -7.546, 21.881], [-4.638, -4.226, 22.674], [-8.508, -2.569, 22.67], [-4.637, -0.914, 22.676], [-4.639, -7.544, 22.677], [-8.509, -5.885, 22.67], [-4.638, -10.863, 22.675], [-8.507, -9.206, 22.675], [-6.98, -4.228, 23.529], [-3.114, -2.571, 23.534], [-6.978, -0.915, 23.534], [-6.98, -7.544, 23.531], [-3.115, -5.885, 23.533], [-6.979, -10.864, 23.534], [-3.112, -9.204, 23.534], [-5.422, -5.882, 24.386], [-1.556, -4.227, 24.366], [-5.421, -2.577, 24.386], [-5.421, -9.196, 24.38], [-9.293, -7.546, 24.368], [-1.552, -0.911, 24.372], [-9.289, -10.867, 24.377]]}, "structure_relaxed_in_r2scan": {"lattice_angstrom": [[-7.738, 0.0, 0.0], [-3.869, -11.608, 0.0], [2.022, 5.571, 38.924]], "species": ["Ni", "Ni", "Ni", "Ni", "Ni", "Ni", "Ni", "Ni", "Ni", "Ni", "Ni", "Ni", "Ni", "Ni", "Ni", "Ni", "Ni", "Ni", "Ni", "Ni", "Ni", "Ni", "Ni", "Ni", "Ni", "Ni", "Ni", "Ni", "P", "P", "P", "P", "P", "P", "P", "Al", "Al", "Al", "Al", "Al", "Al", "P", "P", "P", "P", "P", "P", "Al", "Al", "Al", "Al", "Al", "Al", "P", "P", "P", "P", "P", "P", "Al", "Al", "Al", "Al", "Al", "Al", "P", "P", "P", "P", "P", "P", "Al", "Al", "Al", "Al", "Al", "Al", "P", "P", "P", "P", "P", "P", "Al", "Al", "Al", "Al", "Al", "Al", "P", "P", "P", "P", "P", "P", "Al", "Al", "Al", "Al", "Al", "Al", "P", "P", "P", "P", "P", "P", "Al", "Al", "Al", "Al", "Al", "Al", "P", "P", "P", "P", "P", "P", "Al", "Al", "Al", "Al", "Al", "Al", "Ni", "Ni", "Ni", "Ni", "P", "P", "P", "P", "P", "P", "Ni", "Ni", "Ni", "Ni", "Ni", "Ni", "Ni", "Ni", "Ni", "Ni", "Ni", "Ni", "Ni", "Ni", "Ni", "Ni", "Ni", "Ni", "Ni", "Ni", "Ni", "Ni", "Ni", "Ni", "Ni", "Ni", "W", "W", "W", "W", "W", "W", "W", "Ni", "Ni", "Ni", "Ni", "Ni", "Ni", "Ni", "Ni", "Ni", "Ni", "Ni", "Ni", "Ni", "Ni", "Ni", "Ni", "Ni", "Ni", "Ni", "Ni", "Ni", "Ni", "Ni", "Ni", "Ni", "Ni", "Ni", "Ni", "W", "W", "W", "W", "W", "W", "W", "Ni", "Ni", "Ni", "Ni", "Ni", "Ni", "Ni", "Ni", "Ni", "Ni", "Ni", "Ni", "Ni", "Ni", "Ni", "Ni", "Ni", "Ni", "Ni", "Ni", "Ni", "Ni", "Ni", "Ni", "Ni", "Ni", "Ni", "Ni", "W", "W", "W", "W", "W", "W", "W"], "cartesian_positions_angstrom": [[-9.817, -11.454, -13.63], [-9.817, -8.142, -13.622], [-5.95, -3.169, -13.618], [-2.084, -4.812, -13.611], [-5.959, -6.49, -13.596], [-2.095, -1.498, -13.585], [-5.969, -9.799, -13.571], [-4.424, -8.146, -12.828], [-4.426, -11.454, -12.827], [-8.287, -3.157, -12.83], [-4.417, -4.827, -12.823], [-8.287, -6.484, -12.813], [-4.421, -1.5, -12.8], [-8.29, -9.803, -12.785], [-2.836, -6.493, -11.963], [-6.698, -1.495, -11.955], [-10.559, -9.807, -11.947], [-6.722, -4.814, -11.932], [-2.862, -3.179, -11.912], [-6.745, -8.119, -11.867], [-6.748, -11.466, -11.854], [-5.151, -6.463, -11.001], [-1.279, -1.524, -10.995], [-9.042, -4.83, -11.013], [-5.144, -9.792, -10.992], [-5.181, -3.167, -10.986], [-9.077, -8.139, -10.923], [-9.09, -11.468, -10.852], [-3.69, -11.453, -10.712], [-3.672, -8.149, -10.714], [-7.522, -3.14, -10.692], [-3.635, -4.864, -10.653], [-7.513, -6.438, -10.605], [-7.482, -9.79, -10.603], [-3.621, -1.539, -10.6], [-9.506, -9.689, -9.103], [-5.633, -1.901, -9.052], [-9.541, -5.793, -8.961], [-5.765, -5.832, -8.867], [-1.92, -1.92, -8.818], [-5.801, -9.683, -8.792], [-5.804, 0.013, -7.61], [-9.667, -7.762, -7.608], [-5.786, -3.839, -7.57], [-1.917, -3.886, -7.508], [-5.804, -7.739, -7.466], [-1.943, -0.002, -7.45], [-7.767, -7.735, -6.15], [-7.707, -3.862, -6.155], [-3.835, -7.742, -6.154], [-3.869, -3.876, -6.156], [-3.907, -0.001, -6.145], [0.03, 0.001, -6.15], [-7.738, -5.804, -4.788], [-7.738, -1.935, -4.788], [-3.869, -5.804, -4.788], [-3.869, -1.935, -4.788], [-7.738, -9.673, -4.788], [-3.869, -9.673, -4.788], [-5.804, -9.673, -3.42], [-5.804, -5.804, -3.42], [-9.673, -9.673, -3.42], [-1.935, -5.804, -3.42], [-1.935, -1.935, -3.42], [-5.804, -1.935, -3.42], [-5.804, -7.738, -2.052], [-5.804, -3.869, -2.052], [-9.673, -7.738, -2.052], [-1.935, -3.869, -2.052], [-1.935, 0.0, -2.052], [-5.804, 0.0, -2.052], [-3.869, -11.608, -0.684], [-3.869, -7.738, -0.684], [-7.738, -11.608, -0.684], [-7.738, -7.738, -0.684], [-7.738, -3.869, -0.684], [-3.869, -3.869, -0.684], [-3.869, -9.673, 0.684], [-3.869, -5.804, 0.684], [-7.738, -9.673, 0.684], [-7.738, -5.804, 0.684], [-7.738, -1.935, 0.684], [-3.869, -1.935, 0.684], [-5.804, -1.935, 2.052], [-9.673, -9.673, 2.052], [-1.935, -1.935, 2.052], [-5.804, -9.673, 2.052], [-5.804, -5.804, 2.052], [-1.935, -5.804, 2.052], [-9.673, -11.608, 3.42], [-9.673, -7.738, 3.42], [-5.804, -11.608, 3.42], [-5.804, -7.738, 3.42], [-5.804, -3.869, 3.42], [-1.935, -3.869, 3.42], [-3.869, -3.869, 4.788], [-7.738, -11.608, 4.788], [-7.738, -3.869, 4.788], [-3.869, -11.608, 4.788], [-3.869, -7.738, 4.788], [-7.738, -7.738, 4.788], [-3.899, -1.929, 6.153], [-7.683, -9.663, 6.178], [-7.77, -1.944, 6.131], [-3.888, -9.668, 6.188], [-3.874, -5.812, 6.173], [-7.691, -5.812, 6.154], [-9.644, -9.65, 7.484], [-9.635, -5.813, 7.475], [-1.955, -1.938, 7.499], [-5.855, -1.938, 7.491], [-5.793, -5.824, 7.592], [-5.789, -9.634, 7.655], [-9.788, -11.584, 8.829], [-1.973, -3.897, 8.841], [-1.971, -0.047, 8.907], [-5.799, -3.836, 8.895], [-9.55, -7.723, 8.87], [-5.634, -7.707, 9.095], [-7.98, -11.942, 10.233], [-7.79, -3.805, 10.187], [-7.671, -7.803, 10.289], [-3.843, -4.012, 10.332], [-3.841, -11.2, 10.359], [-3.51, -7.63, 10.497], [-2.024, -0.861, 11.008], [-5.557, -7.611, 11.575], [-3.713, -9.395, 12.078], [-3.761, -5.806, 12.087], [-9.271, -5.875, 12.166], [-1.399, -2.571, 12.197], [-9.197, -9.237, 12.147], [-5.46, -0.92, 12.245], [-5.421, -4.295, 12.247], [-5.444, -10.738, 12.291], [-3.799, -2.478, 12.167], [-7.714, -10.886, 12.355], [-7.655, -0.851, 12.426], [-7.684, -4.291, 12.392], [-7.831, -7.512, 12.513], [-10.137, -7.578, 13.323], [-6.192, -9.104, 13.384], [-6.133, -5.985, 13.362], [-2.292, -4.195, 13.379], [-6.11, -2.599, 13.439], [-9.983, -10.829, 13.469], [-2.235, -0.903, 13.482], [-4.6, -7.56, 14.164], [-8.465, -5.892, 14.27], [-8.409, -2.585, 14.296], [-8.45, -9.173, 14.29], [-4.536, -4.253, 14.254], [-4.542, -10.793, 14.288], [-4.542, -0.913, 14.288], [-6.898, -4.272, 15.062], [-6.905, -10.823, 15.087], [-6.908, -0.903, 15.086], [-3.051, -5.92, 15.053], [-6.921, -7.525, 15.075], [-3.044, -9.159, 15.108], [-3.035, -2.575, 15.096], [-5.36, -2.581, 15.967], [-1.489, -0.897, 15.979], [-9.231, -10.845, 15.981], [-5.353, -5.916, 15.943], [-1.499, -4.244, 15.967], [-5.366, -9.155, 15.961], [-9.235, -7.53, 15.982], [-3.814, -0.902, 16.794], [-3.816, -10.837, 16.805], [-7.684, -9.182, 16.813], [-3.812, -4.245, 16.791], [-7.683, -2.586, 16.789], [-3.805, -7.532, 16.835], [-7.678, -5.888, 16.81], [-6.169, -0.912, 17.648], [-6.162, -10.846, 17.655], [-10.03, -9.199, 17.675], [-6.156, -4.239, 17.652], [-2.295, -2.571, 17.652], [-6.159, -7.535, 17.677], [-2.292, -5.879, 17.677], [-4.61, -2.567, 18.475], [-0.74, -0.909, 18.481], [-8.476, -10.86, 18.49], [-4.608, -5.879, 18.495], [-8.474, -4.223, 18.486], [-4.61, -9.197, 18.494], [-8.478, -7.537, 18.496], [-6.962, -2.569, 19.326], [-3.092, -0.911, 19.328], [-10.833, -10.863, 19.333], [-6.962, -5.882, 19.345], [-3.095, -4.22, 19.334], [-6.963, -9.199, 19.342], [-3.093, -7.541, 19.345], [-5.42, -4.222, 20.196], [-1.547, -2.566, 20.192], [-5.418, -0.912, 20.192], [-5.419, -7.541, 20.204], [-9.288, -5.88, 20.2], [-5.42, -10.861, 20.194], [-9.287, -9.203, 20.199], [-3.872, -2.565, 21.054], [-7.743, -0.91, 21.055], [-7.743, -10.863, 21.059], [-3.875, -5.88, 21.06], [-7.744, -4.221, 21.06], [-3.875, -9.204, 21.058], [-7.746, -7.542, 21.064], [-6.228, -2.567, 21.909], [-2.36, -0.912, 21.905], [-10.1, -10.864, 21.907], [-6.228, -5.882, 21.91], [-2.364, -4.222, 21.904], [-6.228, -9.203, 21.908], [-10.103, -7.543, 21.905], [-4.675, -4.224, 22.731], [-8.543, -2.568, 22.728], [-4.673, -0.914, 22.731], [-4.674, -7.54, 22.733], [-8.545, -5.881, 22.725], [-4.672, -10.86, 22.731], [-8.544, -9.203, 22.728], [-7.023, -4.225, 23.595], [-3.158, -2.57, 23.592], [-7.021, -0.912, 23.597], [-7.023, -7.54, 23.592], [-3.16, -5.881, 23.593], [-7.022, -10.86, 23.592], [-3.154, -9.2, 23.592], [-5.475, -5.883, 24.433], [-1.607, -4.228, 24.417], [-5.473, -2.576, 24.432], [-5.474, -9.197, 24.424], [-9.344, -7.541, 24.414], [-1.604, -0.913, 24.417], [-9.341, -10.864, 24.419]]}}], "notes_on_the_results": {"notes": ["in cells 1, 2 and 3 the two interfaces together are rich in the semiconductor's anions, as the search could choose among a face's endings and add atoms; a real contact with fewer to draw on could have another barrier", "in 2 of its 3 cells the two crystals have mixed, so the interface isn't abrupt: the barrier there is that of the mixed layer found, and not of the contact's own crystal and face, and the interface energy includes the heat of that reaction, as far as this thin cell and short search let it go", "the search could add or remove atoms at the chemical potentials given, as if from a reservoir, and the interface energy includes what that gained; had the two crystals been their only source, with pure elements left over, the same cells would give 1.13 J/m², or less if those elements reacted in turn"]}, "run_times": ["structure search with the learned potential PET-MAD, 5 runs (132 to 238 atoms): 673 to 1,340 s each on 16 vCPUs (AMD EPYC).", "r²SCAN relaxation in our DFT code, 3 runs (142 to 238 atoms): 114 to 830 s each on 16 vCPUs (AMD EPYC).", "r²SCAN single point in our DFT code (142 atoms): 619 s on 16 vCPUs (AMD EPYC).", "r²SCAN single point in our DFT code (143 atoms): 174 s on 16 vCPUs (AMD EPYC).", "r²SCAN single point in our DFT code (238 atoms): 248 s on 60 vCPUs (AMD EPYC)."]}